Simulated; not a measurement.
{"formula": "InGa3N4", "space_group": "P3m1", "property": "self-trapping of a carrier as a small polaron", "of": {"carrier": "electron"}, "method": {"name": "r²SCAN supercell at one k-point, searched from several distortions in PBEsol, with the carrier's self-interaction avoided by taking its energy from an orbital of the distorted, neutral cell and its forces from a run with a twentieth of it", "program": "VASP 6.6.1, with our DFT code for the permittivities", "known_error": "In 34 cases in oxides and halides, of which only three were free holes, it agreed with measurement on whether a carrier traps itself."}, "notes": ["A starting distortion around a single atom was calculated for Ga and In, and for no other element.", "Only a few of the crystal's bonds and sites were distorted, so a trap elsewhere isn't ruled out."], "structure": {"cell": {"a": 3.267, "c": 10.718}, "sites": [["In", "1a", 0, 0, 0], ["Ga", "1a", 0, 0, 0.4997], ["Ga", "1b", "1/3", "2/3", 0.2605], ["Ga", "1b", "1/3", "2/3", 0.7387], ["N", "1a", 0, 0, 0.2031], ["N", "1a", 0, 0, 0.6814], ["N", "1b", "1/3", "2/3", 0.4422], ["N", "1b", "1/3", "2/3", 0.9181]], "relaxed_in": "r²SCAN", "starting_structure": "a calculated one from the Alexandria database"}, "values": {"trapping_energy_eV": 0.0}, "ground_state": {"method": "r²SCAN", "program": "our DFT code", "energy_above_hull_meV_per_atom": 64, "magnetic_order": "none"}, "notes_on_the_results": {"notes": ["The supercell has 72 atoms, and its images lie 9.8 Å apart. In that cell, at one mean-value k-point, away from Γ, VASP relaxed five starting distortions with PBEsol, in which none bound the electron, and then the likeliest of them with r²SCAN. In r²SCAN, at that k-point, the undistorted cell's lowest empty orbital is 66% on N, 22% on Ga and 12% on In, counting only what lies within spheres about the atoms, which would miss much of it if it is s-like.", "No self-trapped electron was found. From the likeliest starting structure it spread too far to count as localised in both functionals, even when the forces that it exerts on the atoms were artificially increased. So the trapping energy is given as 0. A large polaron, wider than the cell, isn't ruled out.", "The remaining notes are on the crystal's structure and ground state.", "At its size, the gap in r²SCAN is typically 20 to 40% too narrow, by our tests, and can be under half the real one."]}, "run_times": {"this_property": ["Our DFT code, r²SCAN single point (8 atoms, 144 k-points): 4 s on 4 vCPUs (AMD EPYC).", "Our DFT code, r²SCAN DFPT Γ-point phonons, permittivity and Born charges with their ground state (8 atoms, 225 k-points, 972-point k-mesh for the density and further k-points of its own for the field's response): 68 s on 16 vCPUs (AMD EPYC)."]}}